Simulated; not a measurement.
{"formula": "Ba2Mg3Ga2", "space_group": "C2/m", "property": "orbital make-up of the electronic states", "method": {"name": "r²SCAN, with Löwdin's projections of the states", "program": "our DFT code", "known_error": "In our tests on 61 crystals, our DFT code and VASP agreed within 0.05 eV on a centre and 1 point on a share nine times in ten, but another choice of orbitals often changes a share by 10 to 60% of itself, and typically moves a centre by 0.1 eV, or by 0.3 for an early metal's d and 0.7 for a metal's p."}, "notes": ["Our DFT code projects the states on free atoms' orbitals, made orthogonal by Löwdin's method, and our own script averages over energy, so counts and shares are approximate.", "A shell's centre is the mean energy of the middle 80% of its filled states, over all its element's atoms, and its marks are the means around their 10% and 90% points. Its count includes its share of the bonds, so a formally empty shell has one too.", "Energies are from the Fermi level, and states are counted down to −17 eV. A shell may have gaps between its marks, so its centre is a mean and needn't be a level. Weight in a distant band can pull a mark far out, and the centre too.", "Densities of states are of both spins, and are converged to about 5%, except beside narrow peaks and in dips. Those at the Fermi level are averaged over about 0.1 eV, so beside a steep edge they take in its tail.", "The rest of the states lies in shells that aren't named, such as most elements' outer s, or in no orbital, as between the atoms. Most metals' empty p shells aren't projected on, so their neighbours' counts and shares take in part of that weight.", "The empty d shell of Ba is projected on for the shares, and not for the counts.", "The d shell of Ba is wide enough to take in part of the neighbours' states, so its weight at the Fermi level can be too high.", "These states are calculated without spin–orbit coupling, which would split Ba 5p."], "caution": "The crystal's structure or ground state is in some doubt; see the notes after the results.", "values": {"filled_shells": {"Ba 5p": {"electrons_per_atom": 6.0, "centre_eV": -14.03, "lower_mark_eV": -14.3, "upper_mark_eV": -13.9}, "Ga 4s": {"electrons_per_atom": 1.7, "centre_eV": -5.91, "lower_mark_eV": -7.2, "upper_mark_eV": -2.3}, "Ga 4p": {"electrons_per_atom": 3.4, "centre_eV": -1.65, "lower_mark_eV": -4.1, "upper_mark_eV": -0.4}}, "states_at_the_fermi_level_per_eV_per_atom": 0.5, "mean_states_per_eV_per_atom_in_ranges_from_the_fermi_level": {"−1.5 to 0 eV": 0.59, "−0.3 to 0 eV": 0.52, "0 to 0.3 eV": 0.54, "0 to 1.5 eV": 0.57}, "shares_at_the_fermi_level_percent": {"Ba 5d": 42, "Ga 4p": 36, "Ga 4s": 3, "the rest": 19}, "states_at_the_fermi_level_per_eV_per_atom_of_its_element": {"Ba 5d": 0.74, "Ga 4s": 0.047, "Ga 4p": 0.63}}, "structure": {"cell": {"a": 12.585, "b": 4.635, "c": 8.263, "beta": 120.14}, "sites": [["Ba", "4i", 0.3674, 0, 0.2308], ["Mg", "2a", 0, 0, 0], ["Mg", "4i", 0.1495, 0, 0.4243], ["Ga", "4i", 0.3556, 0, 0.7937]], "relaxed_in": "r²SCAN", "starting_structure": "a calculated one from the Alexandria database"}, "ground_state": {"method": "r²SCAN", "program": "our DFT code", "energy_above_hull_meV_per_atom": 60, "magnetic_order": "ferromagnetic", "kind_of_order_is_decided_in_this_method": false}, "notes_on_the_results": {"notes": ["Within 1.5 eV of the Fermi level the density of states, per eV and atom and averaged over about 0.1 eV, is highest (0.78) at +0.70 eV. It stays above half of that from −1.83 to +1.18 eV, which reaches beyond those 1.5 eV. Within 1.5 eV of the Fermi level it is lowest (0.38) at +1.25 eV.", "The remaining notes are on the crystal's structure and ground state.", "The magnetic order is undecided, since a rougher run with opposed spins, which are slight within the atomic spheres, ended near or below parallel spins and wasn't followed up. DFT often gives a metal weak moments that the real one lacks, so this one's may not be real."]}, "run_times": {"this_property": ["Our DFT code, r²SCAN single point with density of states, 2 runs (7 atoms, 9×9×9 k-mesh, 16×16×16 k-mesh for the density of states, spin-polarised): 3.3 to 4.1 min each on 16 vCPUs (Intel Xeon).", "Of these, the runs added for the analysis of the shells (methods run: r²SCAN) used 53 vCPU-minutes.", "Of these, the runs added for the analysis of the Fermi level (methods run: r²SCAN) used 66 vCPU-minutes.", "A calculation may also rest on runs that weren't added for it."]}}